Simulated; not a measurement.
{"formula": "Cs3VF6", "space_group": "R-3m", "property": "effective masses", "method": {"name": "r²SCAN+U without spin–orbit coupling or phonons, as the bare bands' conductivity masses, averaged over each edge's carriers at 300 K", "program": "The DFT code and BoltzTraP2 26.3.1"}, "notes": ["A carrier's mass is the harmonic mean over directions.", "The distance to the next band is the least at one k-point, among the states within 0.1 eV of the edge.", "A density-of-states mass is that of one band with both spins which would hold as many carriers.", "The moments are held in their order, which a real crystal may have lost at 300 K. Another order, even of nearly the same energy, can halve or double a heavy mass.", "Values are capped at 50 mₑ. A heavier mass is only rough, and the interpolation's noise can make it far too light.", "These masses can depend strongly on the U, and with the same U two codes differed by a quarter in one of our tests. Real carriers in such a crystal may hop as small polarons, which are left out.", "Coordinates of k are in the reciprocal axes of the conventional cell.", "The remaining notes are on the crystal's structure and ground state.", "In our tests on five chlorides and bromides, the gap in r²SCAN with a U was up to 1.5 eV too narrow. We have tested no fluoride, whose gap may be several eV too narrow.", "r²SCAN+U can choose the wrong magnetic order, or give one to a crystal that really has none.", "With a U, an order of the d orbitals can distort a crystal far more than it really does."], "caution": "Some of these results are doubtful; see the notes after them.", "values": {"electron_mass_mₑ": "over 50", "electron_masses_by_direction_mₑ": {"in the ab plane": "over 50", "along c": "over 50"}, "electron_density_of_states_mass_mₑ": 21, "effective_density_of_conduction_states_at_300_K_per_cm3": 2.5e+21, "conduction_bottom_at": "Γ", "distance_to_the_next_conduction_band_of_its_spin_eV": 1.62, "distance_to_the_conduction_bottom_of_the_other_spin_eV": 1.22, "hole_mass_mₑ": "over 50", "hole_masses_by_direction_mₑ": {"in the ab plane": "over 50", "along c": "over 50"}, "hole_density_of_states_mass_mₑ": 25, "effective_density_of_valence_states_at_300_K_per_cm3": 3.1e+21, "valence_top_at": "zone-boundary point k = (0, 0.5, 1)", "distance_to_the_next_valence_band_of_its_spin_eV": 0.0, "distance_to_the_valence_top_of_the_other_spin_eV": "over 3"}, "structure": {"cell": {"a": 6.373, "c": 18.734}, "sites": [["Cs", "3a", 0, 0, 0], ["Cs", "6c", 0, 0, 0.2272], ["V", "3b", 0, 0, 0.5], ["F", "18h", 0.1454, 0.8546, 0.5594]], "relaxed_in": "r²SCAN+U (U = 1 eV on V)", "starting_structure": "a calculated one from the Materials Project"}, "ground_state": {"method": "r²SCAN+U", "program": "dft", "energy_above_hull_meV_per_atom": 0, "magnetic_order": "ferromagnetic", "kind_of_order_is_decided_in_this_method": false}, "notes_on_the_results": {"notes": ["Electrons, whose edge lies at Γ: 290 mₑ in the ab plane and 500 along c, with a harmonic mean of 330. Their density-of-states mass, that of one band with both spins which would hold as many carriers as all their valleys do, is 21.3 mₑ. At the edge's own wavevector, the next band of its spin lies 1.62 eV higher. Among the states within 0.1 eV of the edge, that vertical distance is no smaller. The other spin's edge lies about 1.22 eV higher.", "Holes, whose edge lies at the zone-boundary point k = (0, 0.5, 1): 75 mₑ in the ab plane and 370 along c, with a harmonic mean of 100. Their density-of-states mass, that of one band with both spins which would hold as many carriers as all their valleys do, is 25.0 mₑ. At the edge's own wavevector, the next band of its spin lies 0.07 eV lower. Among the states within 0.1 eV of the edge, that vertical distance falls to zero. The other spin's edge lies about 3.52 eV lower.", "The gap of these bands, 1.91 eV, is well under HSE06's, 3.73, but HSE06 can overstate the gaps of such compounds, so either may be the nearer.", "A check of the slopes at some points suggests that the interpolation makes the holes about 10% too heavy.", "The remaining notes are on the crystal's structure and ground state.", "The crystal's relaxation moved far from the starting structure.", "The crystal's relaxation began in space group Fm-3m with 10 atoms in the primitive cell, and didn't keep that symmetry.", "The magnetic order is undecided, since the lowest states are too close to rank with confidence."], "on_the_method": {"known_error": "We have no test on magnets or on bands as narrow as its electrons' and holes', whose masses depend strongly on the functional and the U, and whose real carriers often hop as small polarons."}}, "run_times": {"this_property": ["r²SCAN+U single point with band energies, 4 runs (10 atoms, 200 k-points, spin-polarised): from 10 s (bands at 32 k-points) to 50 s (bands at 320 k-points) on 16 vCPUs (Intel Xeon), summing to 1.8 min.", "BoltzTraP2, band interpolation and Boltzmann transport (10 atoms, 3 bands, 32 irreducible k-points): 5 s on 4 vCPUs (AMD EPYC).", "Together these used 28 vCPU-minutes."]}}